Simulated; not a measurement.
{"material": "amorphous Sb₄₂Ge₂₂Se₃₆", "family": "infrared chalcogenide glasses", "design": {"base": "Sb", "second": "Se", "second_percent": 36, "third": "Ge", "third_percent": 22, "fourth": null, "fourth_percent": 0}, "nominal_atomic_percent": {"Ge": 22.0, "Sb": 42.0, "Se": 36.0}, "method": "One cell of this glass, which learned potentials quenched from the melt and DFT then relaxed. One cell's values scatter about the glass's. The melts were cooled under a load, which was chosen to bring six trial glasses near their measured densities. So fast a quench leaves more disorder than a real glass has, and the composition may really crystallise or unmix. The cells were relaxed in r²SCAN+rVV10 at one k-point, without spin, first by VASP and then more tightly by our DFT code, which moved this cell's atoms by up to 0.03 Å. The density, the neighbours, the spectrum and HSE06's levels are our DFT code's, of the cells as it left them. The moduli, the formation energy and any dielectric constant are VASP's, of the cells as VASP had left them. A cell counts as relaxed if no force is over 0.15 eV/Å. A learned potential proposes how the ions follow a strain or a field, and directions in which it slides are pinned. That can leave one cell's modulus a fifth too high. The moduli are Voigt's averages, an upper bound. Neighbours are counted within 0.4 Å of the sum of their covalent radii but not across four-membered rings, and their means are over the atoms. The mean bond length averages each kind of bond's median. The formation energy is from the elements' crystals and molecules, whose runs had their own cutoff and k-meshes, with no correction. The electrons' responses are plain r²SCAN's. The spectrum is our DFT code's, of independent electrons on a 2×2×2 mesh, with the empty bands raised by HSE06's shift. Tauc's line is fitted where α is 100,000 to 400,000 per cm. The index is at 1550 nm, from that spectrum alone. The index leaves out the defects' absorption, below the Tauc gap or under 0.25 eV in r²SCAN. A nearly gapless cell's index can be a fifth from the others'. In plain r²SCAN this cell's gap is 0.32 eV at Γ, but 0.01 eV on the spectrum's mesh, so a gap at Γ overstates its band gap.", "check_against_measurements": {"summary": "Against measurements on chalcogenide films and glasses, this method's mean error, and its root-mean-square error in a change, were: density 3% low and 4% (32 cases, and 1 with no value); Young's modulus 14% low and 20% (32 cases); index 7% high and 11% (18 cases); dielectric constant κ 4% high and 24% (8 cases, and 2 with no value); Tauc gap 22% low and 29% (27 cases). Over amorphous materials of all sorts, they were 1% high and 2% for 50 bond lengths, and 1% high and 13% for 53 coordination numbers. Between like materials the Tauc gap did no better than predicting no change. There were too few cases to judge dielectric constant κ. No formation energy or thermal conductivity was compared. The check didn't have our DFT code's relaxation, spectra and levels, so the errors with those are untested.", "properties": {"density": {"bar": "met", "least_change_taken_as_resolved": "10%"}, "Young's modulus": {"bar": "missed, with an error in a change of 20%, against a bar of 13% and 44% for predicting no change", "least_change_taken_as_resolved": "22%"}, "refractive index": {"bar": "missed, with an error in a change of 11%, against a bar of 3.5% and 22% for predicting no change", "least_change_taken_as_resolved": "13%"}, "mean bond length": {"bar": "missed, with an error in a change of 2.7% among films, against a bar of 2% and 22% for predicting no change", "least_change_taken_as_resolved": "4%"}, "mean coordination number": {"bar": "missed, with an error in a change of 13% (15% among films), against a bar of 10% and 69% for predicting no change", "least_change_taken_as_resolved": "17%"}}, "failed": {"Tauc gap, between like materials": "an error in a change of 29%, against a bar of 9% and 24% for predicting no change"}}, "atoms_in_the_cell": {"Ge": 22, "Sb": 42, "Se": 36}, "density_g_per_cm3": 5.479, "youngs_modulus_gpa": null, "mean_coordination": 2.96, "mean_bond_length_angstrom": 2.651, "formation_energy_ev_per_atom": -0.046, "refractive_index": 4.56, "tauc_gap_ev": null, "bulk_modulus_gpa": null, "shear_modulus_gpa": null, "hse06_gap_between_levels_at_gamma_ev": 0.454, "failures": ["It gave no response to a field. As VASP had left it, its gap in r²SCAN is under 0.25 eV, which is too narrow for a finite field."], "structure_from_the_learned_potential": {"cubic_cell_side_angstrom": 14.237, "positions_angstrom": {"Ge": [[6.818, 7.415, 11.754], [8.105, 12.739, 5.857], [2.569, 3.205, 0.42], [13.607, 10.874, 9.479], [0.583, 9.211, 4.621], [0.473, 12.524, 3.23], [1.952, 4.238, 11.041], [0.087, 1.567, 5.926], [4.74, 11.457, 0.623], [1.148, 1.982, 2.083], [1.267, 0.462, 4.048], [10.947, 6.174, 4.108], [5.935, 8.218, 0.844], [11.269, 8.607, 3.596], [11.404, 9.458, 9.323], [11.56, 10.546, 5.091], [6.466, 4.92, 1.442], [4.53, 4.743, 5.313], [7.667, 1.844, 1.0], [13.176, 3.433, 4.744], [2.845, 7.632, 6.907], [5.891, 3.709, 11.938]], "Sb": [[7.803, 5.199, 12.891], [10.047, 9.308, 1.345], [12.012, 11.501, 1.083], [1.598, 9.41, 0.444], [12.093, 12.748, 3.668], [2.249, 5.866, 1.07], [11.33, 4.436, 8.155], [7.296, 1.964, 10.501], [2.166, 2.313, 7.391], [3.014, 11.937, 11.02], [10.369, 5.352, 1.551], [9.544, 3.199, 6.198], [14.176, 8.713, 12.435], [9.881, 11.068, 7.07], [11.206, 12.69, 11.192], [12.494, 0.178, 7.245], [3.98, 0.268, 12.387], [5.777, 11.512, 10.302], [12.74, 4.1, 12.336], [4.314, 7.609, 10.824], [1.468, 2.106, 12.495], [13.277, 1.282, 9.837], [5.17, 13.273, 8.115], [11.013, 6.481, 12.224], [0.232, 3.801, 8.99], [5.146, 2.457, 14.142], [7.291, 12.19, 0.476], [4.6, 1.344, 9.768], [6.724, 14.168, 2.635], [9.04, 5.276, 10.02], [3.725, 10.0, 12.929], [9.711, 1.74, 13.444], [0.893, 12.305, 0.591], [0.759, 5.919, 12.754], [1.518, 9.343, 10.014], [4.614, 1.85, 3.748], [0.419, 12.511, 7.605], [5.535, 9.125, 8.652], [7.013, 9.351, 4.531], [4.329, 4.745, 9.997], [10.177, 13.133, 13.826], [11.889, 3.006, 0.683]], "Se": [[1.257, 7.016, 8.555], [8.991, 5.644, 5.383], [5.915, 2.862, 5.751], [6.754, 13.728, 12.705], [8.801, 0.034, 4.109], [12.818, 5.658, 5.546], [8.565, 10.808, 3.057], [1.558, 0.007, 9.201], [4.622, 5.532, 3.073], [3.359, 9.894, 7.334], [13.33, 9.575, 6.436], [3.362, 13.272, 1.262], [12.042, 7.235, 0.292], [13.725, 0.738, 0.902], [3.381, 0.037, 5.079], [7.176, 9.288, 13.301], [2.0, 11.057, 4.323], [7.638, 7.09, 2.036], [13.539, 8.613, 2.721], [1.936, 7.304, 4.759], [13.686, 12.016, 11.641], [7.533, 14.223, 7.644], [7.293, 3.926, 8.678], [11.098, 2.494, 4.16], [12.4, 7.294, 10.173], [10.782, 2.529, 9.89], [10.229, 10.312, 11.297], [8.683, 8.875, 6.505], [8.131, 3.554, 2.635], [4.488, 6.559, 14.011], [14.232, 4.021, 2.648], [4.98, 6.498, 6.881], [8.234, 7.796, 9.858], [2.299, 4.008, 5.307], [4.704, 9.656, 2.283], [6.037, 11.644, 5.375]]}}, "structure_relaxed_by_dft": {"cubic_cell_side_angstrom": 14.254, "positions_angstrom": {"Ge": [[6.8, 7.481, 11.844], [8.102, 12.745, 5.866], [2.441, 3.198, 0.338], [13.644, 10.882, 9.382], [0.527, 9.145, 4.594], [0.375, 12.457, 3.144], [1.891, 4.393, 11.09], [14.246, 1.586, 5.914], [4.686, 11.483, 0.855], [1.037, 1.935, 2.01], [1.075, 0.404, 4.018], [10.849, 6.112, 4.199], [5.984, 8.168, 0.93], [11.227, 8.525, 3.535], [11.5, 9.453, 9.225], [11.513, 10.463, 5.016], [6.405, 4.88, 1.47], [4.72, 4.816, 5.357], [7.665, 1.761, 0.945], [13.238, 3.484, 4.705], [2.938, 7.73, 6.881], [5.837, 3.784, 11.965]], "Sb": [[7.893, 5.216, 12.741], [10.031, 9.217, 1.243], [12.01, 11.424, 0.902], [1.58, 9.544, 0.459], [11.998, 12.621, 3.496], [2.262, 5.84, 0.987], [11.646, 4.553, 8.178], [7.276, 1.992, 10.549], [2.183, 2.066, 7.375], [3.154, 11.937, 11.127], [10.135, 5.206, 1.661], [9.885, 3.009, 6.363], [14.173, 8.895, 12.412], [9.92, 11.094, 7.052], [11.302, 12.726, 11.07], [12.345, 0.318, 7.304], [4.151, 0.258, 12.582], [5.893, 11.569, 10.298], [12.729, 4.165, 12.301], [4.295, 7.65, 10.876], [1.462, 2.152, 12.428], [13.294, 1.281, 9.862], [5.165, 13.326, 8.165], [11.003, 6.551, 12.226], [0.277, 3.718, 8.934], [5.157, 2.66, 0.028], [7.221, 12.239, 0.841], [4.608, 1.314, 9.887], [6.66, 0.066, 2.759], [8.993, 5.387, 9.992], [3.808, 10.048, 13.093], [9.736, 1.568, 13.44], [0.891, 12.366, 0.511], [0.699, 6.095, 12.803], [1.572, 9.402, 9.997], [4.22, 2.066, 3.886], [0.188, 12.528, 7.404], [5.557, 9.139, 8.693], [7.021, 9.356, 4.581], [4.279, 4.848, 9.987], [10.091, 12.993, 13.638], [11.845, 2.941, 0.603]], "Se": [[1.33, 7.119, 8.534], [9.107, 5.471, 5.718], [5.952, 2.8, 5.69], [6.719, 13.681, 12.845], [8.808, 0.057, 4.159], [12.872, 5.686, 5.549], [8.634, 10.771, 3.128], [1.592, 14.094, 8.945], [4.736, 5.641, 3.118], [3.459, 9.99, 7.279], [13.279, 9.439, 6.397], [3.29, 13.346, 1.389], [11.973, 7.307, 0.251], [13.508, 0.784, 0.81], [3.225, 0.05, 5.116], [7.179, 9.309, 13.364], [1.934, 11.011, 4.248], [7.888, 7.026, 1.991], [13.527, 8.454, 2.706], [2.006, 7.31, 4.762], [13.807, 12.099, 11.498], [7.565, 14.215, 7.702], [7.352, 3.867, 8.658], [11.168, 2.493, 4.141], [12.51, 7.316, 10.229], [10.991, 2.751, 10.134], [10.309, 10.353, 11.179], [8.626, 8.921, 6.623], [8.171, 3.492, 2.63], [4.578, 6.461, 14.033], [0.001, 4.035, 2.605], [5.119, 6.61, 6.894], [8.197, 7.908, 9.926], [2.5, 3.913, 5.179], [4.657, 9.564, 2.372], [6.03, 11.656, 5.391]]}}, "structure_as_vasp_had_left_it": {"cubic_cell_side_angstrom": 14.261, "positions_angstrom": {"Ge": [[6.807, 7.478, 11.859], [8.108, 12.755, 5.868], [2.439, 3.205, 0.343], [13.654, 10.886, 9.378], [0.529, 9.146, 4.597], [0.372, 12.466, 3.151], [1.899, 4.398, 11.098], [14.253, 1.595, 5.925], [4.687, 11.489, 0.856], [1.041, 1.938, 2.018], [1.074, 0.407, 4.029], [10.849, 6.111, 4.199], [5.987, 8.173, 0.94], [11.229, 8.525, 3.535], [11.505, 9.457, 9.221], [11.516, 10.466, 5.017], [6.413, 4.884, 1.451], [4.729, 4.817, 5.358], [7.672, 1.759, 0.94], [13.243, 3.492, 4.713], [2.952, 7.736, 6.882], [5.841, 3.781, 11.977]], "Sb": [[7.904, 5.211, 12.766], [10.035, 9.212, 1.232], [12.016, 11.432, 0.898], [1.572, 9.546, 0.463], [11.996, 12.634, 3.501], [2.264, 5.852, 1.004], [11.634, 4.556, 8.185], [7.286, 1.981, 10.565], [2.191, 2.08, 7.384], [3.159, 11.944, 11.122], [10.138, 5.207, 1.652], [9.872, 3.007, 6.364], [14.176, 8.9, 12.413], [9.924, 11.097, 7.061], [11.314, 12.737, 11.06], [12.344, 0.323, 7.309], [4.142, 0.254, 12.595], [5.912, 11.577, 10.309], [12.747, 4.162, 12.3], [4.3, 7.655, 10.883], [1.45, 2.157, 12.438], [13.312, 1.281, 9.869], [5.166, 13.33, 8.168], [11.007, 6.552, 12.224], [0.274, 3.736, 8.941], [5.152, 2.654, 0.034], [7.232, 12.242, 0.85], [4.606, 1.318, 9.894], [6.658, 0.07, 2.766], [9.005, 5.381, 9.998], [3.806, 10.048, 13.098], [9.749, 1.571, 13.438], [0.88, 12.379, 0.511], [0.705, 6.1, 12.815], [1.582, 9.405, 9.996], [4.225, 2.062, 3.885], [0.191, 12.539, 7.399], [5.578, 9.137, 8.694], [7.006, 9.366, 4.581], [4.29, 4.846, 9.987], [10.088, 12.995, 13.631], [11.858, 2.947, 0.605]], "Se": [[1.343, 7.12, 8.533], [9.102, 5.476, 5.715], [5.96, 2.795, 5.693], [6.714, 13.682, 12.851], [8.814, 0.062, 4.16], [12.871, 5.693, 5.561], [8.632, 10.774, 3.125], [1.588, 14.105, 8.954], [4.739, 5.636, 3.114], [3.474, 9.998, 7.279], [13.286, 9.444, 6.401], [3.292, 13.356, 1.391], [11.985, 7.327, 0.237], [13.52, 0.781, 0.819], [3.226, 0.049, 5.129], [7.181, 9.314, 13.379], [1.937, 11.015, 4.249], [7.887, 7.043, 2.015], [13.534, 8.45, 2.707], [2.01, 7.309, 4.764], [13.819, 12.101, 11.5], [7.567, 14.23, 7.704], [7.359, 3.859, 8.665], [11.173, 2.496, 4.145], [12.519, 7.317, 10.225], [10.993, 2.747, 10.142], [10.315, 10.36, 11.178], [8.616, 8.928, 6.627], [8.184, 3.495, 2.624], [4.581, 6.469, 14.046], [14.259, 4.042, 2.607], [5.135, 6.615, 6.897], [8.203, 7.91, 9.937], [2.505, 3.912, 5.187], [4.648, 9.567, 2.377], [6.026, 11.678, 5.389]]}}, "notes_on_the_results": {"why_null": "Values of tauc_gap_ev that aren't known to be sound are left out. Values of youngs_modulus_gpa, bulk_modulus_gpa and shear_modulus_gpa that aren't known to be sound are left out."}, "run_times": ["melt and quench on a learned NEP in LAMMPS, and an anneal on PET-MAD-S 1.6, 6 runs (100 atoms): 1,089 to 1,386 s each on 4 vCPUs (AMD EPYC, Intel Xeon).", "r²SCAN+rVV10 relaxation in our DFT code, 6 runs (100 atoms): 88 to 131 s each on 8 vCPUs (AMD EPYC).", "r²SCAN optical spectrum and HSE06 levels in our DFT code, 6 runs (100 atoms): 113 to 427 s each on 16 vCPUs (AMD EPYC, Intel Xeon)."]}